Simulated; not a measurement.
{"formula": "GeIrTe4", "space_group": "C2/m", "property": "one free layer's structure and bands, and the energy to peel it off the crystal", "method": {"name": "r²SCAN+rVV10", "program": "dft", "known_error": "In our tests its exfoliation energies lay within the wide scatter of measurements for three crystals and 35% under the one measurement for a fourth, and of gapless layers only graphene has been compared, whose work function it put 0.3 eV too low."}, "notes": ["Energies are for each Å² that the layer has in the crystal.", "The layer's values leave out spin–orbit coupling.", "The shortest contact between the crystal's layers is Te–Te.", "The layer was relaxed with about 14 Å of vacuum between its images, keeping its symmetry, and wasn't tested for distortions or unstable vibrations. Its cell is converged to about 0.3% by its stress, with any steps made between relaxations in fixed cells.", "The space group and the ground state are the bulk crystal's, as are the sizes of the errors in the later notes, though their warnings about the method hold for the layer too."], "caution": "Some of these results are doubtful; see the notes after them.", "structure": {"free_layer": {"layer_group_in_its_standard_setting": "p2/m11", "cell": {"a": 3.748, "b": 6.874, "gamma": 90.0}, "columns": ["element", "x", "y", "height_Å"], "atoms": [["Ge", 0.0, 0.0, 0.0], ["Ir", 0.5, 0.5, 0.0], ["Te", 0.5, 0.8045, -1.622], ["Te", 0.0, 0.3318, -1.468], ["Te", 0.0, 0.6682, 1.468], ["Te", 0.5, 0.1955, 1.622]], "relaxed_in": "r²SCAN+rVV10"}, "bulk_crystal": {"cell": {"a": 13.037, "b": 4.036, "c": 6.915, "beta": 121.63}, "sites": [["Ge", "2a", 0, 0, 0], ["Ir", "2d", 0, 0.5, 0.5], ["Te", "4i", 0.1248, 0, 0.7772], ["Te", "4i", 0.3638, 0, 0.6803]], "relaxed_in": "r²SCAN+rVV10", "starting_structure": "a calculated one from the Alexandria database"}}, "values": {"exfoliation_energy_meV_per_Å2": 30.3, "exfoliation_energy_meV_per_atom": 141, "exfoliation_energy_without_relaxing_the_layer_meV_per_Å2": 40.6, "exfoliation_energy_from_a_better_stacking_meV_per_Å2": 31.1, "layer_band_gap_eV": 0.0, "layer_states_at_fermi_level_per_eV_per_atom": 0.33, "layer_work_function_eV": 5.22, "layer_magnetic_order": "none", "layer_thickness_between_outermost_nuclei_Å": 3.24, "layer_strain_when_freed_percent": {"least": -7.1, "greatest": -0.6}, "layer_spacing_in_the_crystal_Å": 5.55, "shortest_contact_between_layers_Å": 3.37}, "ground_state": {"method": "r²SCAN+rVV10", "program": "dft", "energy_above_hull_meV_per_atom": 50, "magnetic_order": "none"}, "notes_on_the_results": {"notes": ["By an estimate from runs of rigid layers, the crystal would gain 0.8 meV/Å² by sliding its layers to another stacking."]}, "run_times": {"this_property": ["r²SCAN+rVV10 single point, 12 runs (6 atoms): from 18 s to 77 s (both of those: 1,344 k-points) on 16 vCPUs (Intel Xeon), summing to 8.3 min.", "r²SCAN+rVV10 single point, 2 runs (6 atoms, cell with vacuum): 20 s (120 k-points) and 27 s (112 k-points) on 4 vCPUs (Intel Xeon).", "r²SCAN+rVV10 relaxation in a fixed cell, 7 runs (6 atoms, 112 k-points, cell with vacuum): from 10 s (5 steps) to 28 s (4 steps) on 16 vCPUs (Intel Xeon), summing to 2.0 min.", "r²SCAN+rVV10 single point with band energies (6 atoms, 120 k-points, bands at 176 k-points, cell with vacuum): 50 s on 16 vCPUs (Intel Xeon).", "Together these used 3.0 vCPU-hours."]}}